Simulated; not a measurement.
{"molecule": "Pt(CO)3(CNMe)", "what": "The cross section and rate for the ionisation of tricarbonyl(methyl isocyanide)platinum by electrons, with its polarisability, in the gas", "formula": "C5H3NO3Pt", "ligands": {"CO": "carbonyl", "CNMe": "methyl isocyanide"}, "about": "Each species is calculated as one molecule in vacuum, in its lowest form found. Molecules are chosen to fill series, and some have never been made.", "series": ["The ions of M(CO)3(CNMe), in the gas", "The ions of Pt(CO)3L (L neutral), in the gas"], "method": {"structure": "The lowest form found of the neutral, a singlet, from starts that the learned potential OrbMol-v2 proposed. It was relaxed in ωB97X-D3(BJ), in PySCF.", "cross_section": "The binary-encounter-Bethe (BEB) model of Kim and Rudd (Phys. Rev. A 50, 3954), a formula with no fitted constant, on the binding and kinetic energies of Hartree–Fock orbitals from PySCF 2.15.1. Those are in def2-TZVP. The level with the largest share (99%) of the orbital that ωB97X-D3(BJ)'s ion lacks is moved to ωB97M-V's vertical ionisation energy, as is any that lies above that, and the others keep Hartree–Fock's energies, which are often too deep. The rates depend strongly on those levels, so they're rougher than the peak. It's the total over all the ions that a collision gives, but leaves out excitation followed by autoionisation. Orbitals of like energies are listed together. Atoms beyond Ne have that basis uncontracted, and SBKJC core potentials, after Huo and Kim (Chem. Phys. Lett. 319, 576). Ionisation from those cores is left out.", "on_G₀W₀'s_levels": "The same sum, on ωB97X-D3(BJ)'s orbitals in that basis, with their binding energies from PySCF's G₀W₀ (density-fitted, by analytic continuation), and with no level moved. Each estimates a band of the photoelectron spectrum, without spin–orbit coupling, though beyond about 20 eV a real band often breaks up into satellites. Levels that DFT puts deeper than 40 eV only keep DFT's energies, and are marked so. A level's make-up is Löwdin's, in the free atoms' orbitals.", "dipole_and_polarisability": "ωB97M-V without its VV10 term, in PySCF, with all electrons in x2c-TZVPPall and diffuse functions. The polarisability is the electronic part alone, from the dipole in small static fields."}, "checks_against_measurements": ["On 1 measured peak cross section of a transition metal's compound, BEB on Hartree–Fock's levels is off by 0.30 Å² (2.0%), but that is too few to judge. BEB on G₀W₀'s levels is off by 9.7%.", "The rates, and the cross sections away from the peak, aren't checked.", "On 23 measured first photoelectron bands of transition metals' compounds (mostly closed shells), G₀W₀ is off by a mean of 0.25 eV (2.6%) and at most 0.7 eV, which passes the limit of 5% that was set beforehand. Their deeper levels aren't checked.", "On 16 measured polarisabilities (of hydrides, halides, three metallocenes and OsO4), ωB97M-V is off by a mean of 0.31 Å³ (3.6%), which passes the limit of 6% that was set beforehand, as do its trends. It had no case like this one, so this counts as unchecked."], "vertical_ionisation_energy_eV": {"ωB97M-V": 8.22, "PBE0-D3(BJ)": 8.31, "r²SCAN-D4": 8.37, "B2GP-PLYP-D3(BJ)": 8.48}, "Hartree–Fock_orbitals_[binding_eV,kinetic_eV,electrons]": [[9.2, 52.4, 2, "moved to the ionisation energy"], [9.3, 53.1, 4], [12.1, 59.5, 4], [14.1, 38.7, 4], [17.1, 52.1, 12], [17.4, 47.5, 2], [18.0, 37.0, 4], [18.1, 44.8, 4], [18.9, 48.9, 2], [20.8, 43.6, 2], [21.6, 68.4, 4], [22.1, 59.9, 2], [28.6, 43.8, 2], [35.5, 58.7, 2], [40.7, 77.6, 6], [71.3, 63.8, 6], [121.3, 49.0, 2], [309.1, 436.2, 10], [425.2, 601.7, 2], [561.7, 794.4, 6]], "BEB_cross_section_Å²": {"10 eV": 0.431, "12 eV": 1.2, "15 eV": 2.63, "20 eV": 5.66, "30 eV": 11.7, "50 eV": 17.3, "70 eV": 19.1, "100 eV": 19.3, "200 eV": 16.2, "500 eV": 9.95, "1000 eV": 6.15}, "its_peak": {"eV": 87, "Å²": 19.4}, "BEB_rate_coefficient_for_Maxwellian_electrons_m³_per_s": {"kT = 2 eV": {"value": 6.1e-16, "with_the_methods'_highest_and_lowest_ionisation_energies": [5.6e-16, 6.1e-16]}, "kT = 3 eV": {"value": 4e-15, "with_the_methods'_highest_and_lowest_ionisation_energies": [3.8e-15, 4e-15]}, "kT = 5 eV": {"value": 2.3e-14, "with_the_methods'_highest_and_lowest_ionisation_energies": [2.3e-14, 2.3e-14]}, "kT = 10 eV": {"value": 1.2e-13, "with_the_methods'_highest_and_lowest_ionisation_energies": [1.2e-13, 1.2e-13]}}, "on_G₀W₀'s_levels": {"G₀W₀_levels_[binding_eV,kinetic_eV,electrons,make-up]": [[8.3, 53.7, 6, "47% Pt 5d"], [10.4, 60.5, 4, "76% Pt 5d"], [13.3, 39.4, 4, "43% C 2p, 32% N 2p"], [15.2, 49.4, 2, "31% C 2p, 28% Pt 5d"], [15.4, 52.9, 12, "60% O 2p, 31% C 2p"], [15.6, 55.5, 4, "32% O 2p, 28% Pt 5d"], [16.4, 54.2, 2, "43% O 2p, 23% C 2p"], [16.9, 30.1, 4, "50% C 2p, 23% N 2p"], [18.6, 67.1, 4, "44% O 2p, 25% C 2s"], [18.9, 53.1, 2, "30% C 2s, 23% O 2p"], [19.0, 45.6, 2, "30% C 2p, 20% N 2p"], [25.4, 45.7, 2, "40% C 2s, 37% N 2p"], [30.4, 59.3, 2, "50% N 2s, 25% C 2s"], [34.5, 78.8, 6, "57% O 2s"], [63.9, 64.5, 6, "98% Pt 5p", "DFT's"], [109.8, 50.3, 2, "96% Pt 5s", "DFT's"], [282.7, 435.5, 10, "99% C 1s", "DFT's"], [393.9, 601.1, 2, "99% N 1s", "DFT's"], [524.9, 793.7, 6, "100% O 1s", "DFT's"]], "BEB_cross_section_Å²": {"10 eV": 0.78, "12 eV": 1.91, "15 eV": 3.68, "20 eV": 8.04, "30 eV": 15.0, "50 eV": 21.1, "70 eV": 22.8, "100 eV": 22.7, "200 eV": 18.7, "500 eV": 11.4, "1000 eV": 7.0}, "its_peak": {"eV": 82, "Å²": 22.9}, "BEB_rate_coefficient_for_Maxwellian_electrons_m³_per_s": {"kT = 2 eV": 9.6e-16, "kT = 3 eV": 5.9e-15, "kT = 5 eV": 3.2e-14, "kT = 10 eV": 1.6e-13}, "agreement": "Its first level, at 8.20 eV, is 1% below ωB97M-V's vertical ionisation energy without its spin–orbit shift. Its peak is 18% above that on Hartree–Fock's levels, and its rate at kT = 3 eV is 49% above theirs."}, "in_ωB97M-V": {"dipole_moment_D": 5.99, "mean_polarisability_Å³": 17.7}, "atoms_in_ωB97X-D3(BJ)_Å": "Pt 0.000 0.000 0.000; C 0.247 1.783 -0.779; O 0.408 2.821 -1.223; C -0.072 0.084 1.958; O -0.094 0.142 3.097; C 1.395 -1.238 -0.607; O 2.222 -1.944 -0.953; C -1.801 -0.717 -0.659; N -2.822 -1.120 -1.034; C -4.073 -1.613 -1.493; H -4.506 -0.904 -2.213; H -3.928 -2.586 -1.982; H -4.757 -1.731 -0.641", "run_times": ["ωB97X-D3(BJ) relaxations of a neutral species, with its vibrations, and its single points in four functionals and with spin–orbit coupling, and its ions at that structure, its Hartree–Fock orbitals and its dipole in small fields, in PySCF (13 atoms): 1,171 s on 8 vCPUs (AMD EPYC).", "ωB97X-D3(BJ) single points of a neutral and its cation, with the neutral's Hartree–Fock orbitals and G0W0 levels, in PySCF (13 atoms): 187 s on 8 vCPUs (AMD EPYC)."]}